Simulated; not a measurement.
{"formula": "Zr2PtCu", "space_group": "Amm2", "property": "magnetic moments under pressure", "method": {"name": "r²SCAN, from cells of slightly less and more volume with the shape and atoms relaxed, at 0 K", "program": "dft", "known_error": "In our tests of r²SCAN on three strongly magnetic metals, the net moment's fall with pressure was within 12% of the measured one in two of them, but three times too small in YFe₂, and in 29 crystals whose d ln m/d ln V was 1 or more, another meta-GGA found no magnetic order in half, and typically differed by a factor of two in the rest."}, "notes": ["The values leave out spin–orbit coupling."], "caution": "The crystal's structure or ground state is in some doubt; see the notes after the results.", "structure": {"cell": {"a": 4.216, "b": 3.417, "c": 10.241}, "sites": [["Zr", "2a", 0, 0, 0], ["Zr", "2b", 0.5, 0, 0.2843], ["Pt", "2a", 0, 0, 0.7228], ["Cu", "2b", 0.5, 0, 0.5575]], "relaxed_in": "r²SCAN", "starting_structure": "a calculated one from the Alexandria database"}, "values": {"log_moment_slope_with_log_volume": 1.59, "hydrostatic_bulk_modulus_GPa": 150}, "ground_state": {"method": "r²SCAN", "program": "dft", "energy_above_hull_meV_per_atom": 21, "magnetic_order": "ferromagnetic", "kind_of_order_is_decided_in_this_method": false}, "notes_on_the_results": {"notes": ["With 2% less and more volume (steps of 0.02 in ln V), and the shape and atoms relaxed, in the same magnetic order, the pressure changes by +3.11 and −2.87 GPa, which is a bulk modulus of 150 GPa. Each 1% of volume changes a by 0.24%, b by 0.45% and c by 0.32%.", "The integral of the spin density's size, which is 0.08 μB per atom, changes by −3.96% when squeezed and by +2.41% when stretched, so d ln m/d ln V is 1.59. The net moment changes by −0.012 and +0.008 μB per formula unit.", "The remaining notes are on the crystal's structure and ground state.", "The crystal lies 21 meV per atom above another structure of this formula, one from Alexandria in space group P2_1/m.", "The magnetic order is undecided, since the lowest states are too close to rank with confidence. DFT often gives a metal weak moments that the real one lacks, so this one's may not be real."]}, "run_times": {"this_property": ["r²SCAN relaxation in a fixed cell, 6 runs (4 atoms, 3,000 k-points, spin-polarised): from 35 s (1 step) to 96 s (4 steps) on 16 vCPUs (Intel Xeon), summing to 6.3 min."]}}